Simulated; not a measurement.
{"formula": "AgBrCl2", "space_group": "R-3m", "property": "refractive index and optical absorption", "method": {"name": "r²SCAN+rVV10 by independent particles, moved to HSE06's gap, without excitons, local fields, phonons or spin–orbit coupling", "program": "dft", "known_error": "In our tests on 54 crystals with direct gaps over 1.2 eV, it missed the refractive index measured below the gap by 3% on average, while Abbe numbers were about a quarter too high, and absorption near the edge was often only half the measured."}, "notes": ["The onsets share the error of HSE06's gap. In our tests on 80 compounds of Cu or Ag, HSE06 missed the measured gap by 0.35 eV on average, and was usually too narrow.", "Coordinates of k are in the reciprocal axes of the conventional cell."], "caution": "Some of these results are doubtful; see the notes after them.", "values": {"refractive_index_at_long_wavelengths": 2.24, "electronic_permittivity": 5.03, "refractive_index_at_589_nm": 2.49, "refractive_index_at_589_nm_by_polarisation": {"across c": 1.89, "along c": 3.39}, "birefringence_at_long_wavelengths": 1.118, "birefringence_at_589_nm": 1.505, "abbe_number": null, "onset_of_direct_absorption_at_1_per_μm_eV": 2.35, "onset_above_band_gap_eV": 0.67, "onset_of_direct_absorption_at_10_per_μm_eV": 3.05, "direct_absorption_at_589_nm_per_μm": 0.48, "efficiency_of_an_ideal_solar_cell_0.5_μm_thick_by_direct_absorption_percent": 13.9}, "structure": {"cell": {"a": 3.995, "c": 23.058}, "sites": [["Ag", "3a", 0, 0, 0], ["Br", "3b", 0, 0, 0.5], ["Cl", "6c", 0, 0, 0.3951]], "relaxed_in": "r²SCAN+rVV10", "starting_structure": "a calculated one from the Open Quantum Materials Database"}, "ground_state": {"method": "r²SCAN+rVV10", "program": "dft", "energy_above_hull_meV_per_atom": 60, "magnetic_order": "none"}, "notes_on_the_results": {"notes": ["Every transition is moved up by 0.94 eV, which makes the least direct gap 1.68 eV, as in HSE06. That is also its band gap.", "The transition across r²SCAN+rVV10's least direct gap, at the zone-boundary point k = (0, 0, 1.5), is forbidden or nearly so: its Kane energy 2|p|²/m is under 0.01 eV. The first transition at that point whose mean Kane energy is 1 eV or more lies 2.47 eV higher.", "Direct absorption that is under 1 per μm, but can still matter in a thick piece, begins at the least direct gap of 1.68 eV.", "Some polarisation reaches 1 per μm at 2.27 eV, and at 2.37 eV all of them do, a spread of 0.10 eV. By axis, it is first reached at 2.27 eV across c and 2.37 eV along c.", "Up to 9 eV, the mean ε₂, smoothed by 0.1 eV, has peaks of 9.6 at 3.4 eV, 3.2 at 6.3 eV and 2.2 at 8.2 eV.", "Light of 589 nm lies above the direct gap, so the index there is the real part of a complex one, which we haven't tested and which can change fast with the wavelength. The mean index rises by 0.2605 from 656 to 486 nm, for an Abbe number of 5.7, which doesn't count, since the crystal absorbs at or near those wavelengths.", "Sunlight (AM1.5G) offers 23.2 mA/cm² above the band gap of 1.68 eV, of which a film 500 nm thick on a mirror, with no reflection at its front, absorbs 11.2. With only the radiative loss of a perfect absorber with that gap, a film's efficiency would be 13.9%. That is as uncertain as the absorption near the edge.", "The shift exceeds the gap that it corrects, so the strength of the absorption near the edge is uncertain. Local fields, which are strong in a molecule or a molecular ion, would lower the index most along its bonds, and can halve the birefringence.", "Spin–orbit coupling, which is left out, narrows the band gap by 0.05 eV, and may move the onsets by as much.", "The remaining notes are on the crystal's structure and ground state.", "At its size, the gap in r²SCAN+rVV10 is typically 20 to 40% too narrow, by our tests, and can be under half the real one."]}, "run_times": {"this_property": ["HSE06 single point with band energies (4 atoms, 196 k-points, bands at 2 k-points): 11 s on 16 vCPUs (AMD EPYC).", "r²SCAN+rVV10 single point with independent-particle optics (4 atoms, 392 k-points, 40 bands, k·p interpolation between the k-points): 27 s on 4 vCPUs (Intel Xeon).", "r²SCAN+rVV10 single point with independent-particle optics (4 atoms, 392 k-points, 1 k-point for the optics, 7 empty bands): 17 s on 4 vCPUs (Intel Xeon).", "Together these used 5.9 vCPU-minutes."]}}